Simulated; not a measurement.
{"step": "Ni(iPr-amd)2* → Ni(iPr-amd)* + iPr-amd*", "covered_by": "H*, 4 in the cell, or 2.6 a nm²", "abbreviations": {"iPr-amd": "N,N'-diisopropylacetamidinate, C8H17N2"}, "face": "NiSi(111)", "about": "Part of a network of reactions for the thermal atomic layer deposition of NiSi on itself. The slab was cut from the crystal at rev-vdW-DF2's lattice (a = 5.156, b = 3.364, c = 5.600 Å), and is 8.2 Å thick, with its lowest 57% of atoms held and Ni and Si outermost. In rev-vdW-DF2 it had the lowest surface energy, by only 1 to 3%, of 39 endings of 9 low-index faces that aren't polar, each in its smallest cell, at chemical potentials midway between those of the film's equilibria with its two neighbouring solids. In rev-vdW-DF2's tests of this slab with Cl, CO and an adatom, a finer k-mesh than the energies' moved an energy of adsorption by up to 0.01 eV (0.8%), a wider cell (where the site was the same) by 0.009 eV (0.7%), and more held layers by 0.03 eV (2.3%), where the percentages are of those energies' mean size.", "method": "Plane-wave PAW DFT in our DFT code. rev-vdW-DF2 made the structures and vibrations, from starts that learned potentials proposed, and r²SCAN+rVV10, optB88-vdW and RPBE are single points on those structures. optB88-vdW is close kin to rev-vdW-DF2, so their agreement shows little. RPBE has no dispersion, so it binds large fragments too weakly, to the slab and to each other. A star marks what is adsorbed. Energies are electronic, with no zero-point energy unless they say so. PET-MAD ran with D3 dispersion. The slab is Ni56Si64, with its lowest 68 atoms held, in a cell of 1.54 nm² by 27.5 Å, with a dipole correction. Its k-mesh is 2×2 shifted for structures and 3×3 shifted for energies, which are extrapolated from a Gaussian smearing of 0.2 eV. Each energy had a search for lower electronic states. rev-vdW-DF2's also tested for a magnet, and the other methods have spin only where it found one. In a bond or a structure the slab's atoms are marked (s) and the layer's (l), and z is from the slab's highest atom under the layer alone. Atoms count as bonded within 1.22 times the sum of their covalent radii plus 0.1 Å, and hollows of different stacking aren't told apart. Wavenumbers are with the slab held still, so by the reduced mass the stretch of a bond to one of its atoms is too low, by up to about half where that atom is much the lighter. The layer is held still too, so the stretch of a heavy atom's bond to one of its light atoms can be several times too low. The layer's copies are spectators, and whatever the equation names is added to them. Every structure has that same count, which stay whole on the slab but are arranged anew, and its energy is taken against the layer alone, as its own search arranged it, which needn't be the lowest way. What is added can squeeze the spectators into the rest of a small cell, which can cost more than on a wide face at this coverage. Only a metal atom that is added, bare or in a complex, may bond to spectators, and not if one of its ligands is their like. Any other bond to one counts as another species, and so as another step. Whether such a layer would form, or last at a process's temperature, isn't tested here. Each reactant and product is at its lowest found, in a cell of its own with the whole layer. But Ni(iPr-amd)2* was sought by landing the free molecule, so a lower form may lie behind a barrier. A path may pass through such a form, and the values still count from the given one.", "the_layer_alone_in_rev-vdW-DF2": {"copies_by_their_bonds": {"H to 1 Si": 4}}, "search": "The learned potential PET-MAD began 32 scans, tried tops in 128 further arrangements of the spectators, and refined the lowest. DFT tried 2 of its lowest paths, and a lower one may exist. Moves between sites, of the spectators too, are taken to be faster than the step.", "known_errors": ["Against 15 barriers of small molecules on Ru, Rh, Ir and NiAl, derived from measurements (three are those of functionals that match molecular beams, one of them RPBE), the mean absolute error was 0.41 eV (46% of the mean size) in rev-vdW-DF2, 0.50 (55%) in r²SCAN+rVV10, 0.35 (39%) in optB88-vdW and 0.16 (18%) in RPBE. On average rev-vdW-DF2 put the 7 from the gas 0.56 eV (77%) too low, the 5 splittings on the surface 0.29 eV (31%) too low and the 3 recombinations 0.28 eV (22%) too high. In rev-vdW-DF2, 29 differences between them of over 0.2 eV (0.87 on average) were 58% off, and 86% had the right sign. So rev-vdW-DF2 missed our pass mark (0.2 eV and 25%, with differences under 50% off and 85% right in sign). RPBE met it. Trends between faces are barely tested. No measured case had a halogen, a precursor or a large ligand, or was on Mo or a silicide.", "In all 26 whole reactions that were checked against tabulated enthalpies (of metal halides, carbonyls and RuO₄), all four methods put the way from the gaseous precursor to the film too far uphill, by a mean 1.6 to 1.9 eV a molecule (47% to 57% of the mean size). Their spread doesn't show this error, and how it's shared among the steps is unknown.", "That check is of clean faces. Among spectators only two values were checked, water's binding among O on Ru and CO's barrier to burning among O on Rh (with 0.44 of a layer, against the measured 0.5), and the mean absolute error was 0.18 eV (20% of the mean size) in rev-vdW-DF2, 0.33 (37%) in r²SCAN+rVV10, 0.18 (21%) in optB88-vdW and 0.27 (30%) in RPBE. These are too few for a pass.", "A lower arrangement may exist. A fragment that is no step's reactant has seldom had such a start.", "Of 161 random states and tops on covered faces, a search twice as long from another seed found one lower by over 0.1 eV for 29 (18%), by 1.12 eV at most, and only a higher one for 25. It found one for 1 of the 2 that had none.", "In 14 random cases with no spin in the narrower cells, VASP's r²SCAN+rVV10 gave the saddles' heights over their two ends within 0.008 eV of this program's on average (1.0% of their mean size), and 0.04 eV at worst."], "outcome": "The top is a saddle that was converged on DFT's forces, with a negative curvature along its mode. DFT relaxations from its two sides gave the structures before and after it. Those could stop at 0.05 eV/Å, so either may be a shelf and no true minimum.", "top_above_the_reactants_eV": {"covered": {"rev-vdW-DF2": 0.09, "r²SCAN+rVV10": 0.12, "optB88-vdW": 0.08, "RPBE": 0.01, "range": "0.11 eV, of values near zero (0.04 eV without RPBE)"}}, "top_above_the_free_molecule_eV": {"covered": {"rev-vdW-DF2": -3.42, "r²SCAN+rVV10": -3.67, "optB88-vdW": -3.69, "RPBE": -0.01, "range": "3.68 eV, 136% of their mean size (0.27 eV without RPBE)", "signs": "too near zero to tell"}}, "entrance": "PET-MAD pressed the molecule through the layer onto the slab and lifted it off in several ways, and DFT relaxed only the highest point of the lowest one or two, with the height of its centre held and springs that keep its bonds from stretching far, which can raise it. A point whose layer then moved by over 0.8 Å is passed over, so the easiest way in may be lower. It lay 3.0 Å from the slab, and at -1.01 eV against the free molecule in rev-vdW-DF2. So no clear barrier over the gas was seen, but the potential may hide one further in.", "rates": {"about": "By transition-state theory, at kT/h over the highest in free energy of the top and the two sides, with no tunnelling, diffusion or count of equivalent paths. Where two fragments meet, a constant is per site, and is to be multiplied by both coverages. The adsorbate's atoms vibrate harmonically on a rigid slab, with imaginary modes and those under 50 cm⁻¹ raised to that, which understates the entropy of what is loosely bound. They leave out the layer's own vibrations and the entropy of its arrangements. The products apart have no energy here, so no rise to them is counted.", "°C": [200, 300, 400], "forward": {"rev-vdW-DF2_zero_point_change_to_the_top_eV": -0.02, "rev-vdW-DF2_prefactor_over_the_top_at_300_°C_per_s": "3.4e+12", "log10_rate_constant_per_s": {"rev-vdW-DF2": [11.7, 11.8, 12.0], "r²SCAN+rVV10": [11.4, 11.6, 11.8], "optB88-vdW": [11.8, 11.9, 12.0], "RPBE": [12.6, 12.6, 12.6], "range": [1.2, 1.0, 0.8], "range_without_RPBE": [0.4, 0.3, 0.2]}}, "from_the_gas": {"about": "Of an ideal gas that is trapped at every collision, and then either leaves or takes this step, on 15 sites a nm². It assumes a free way to where the path begins, which may be a ready hole in the layer, so the real chance may be orders of magnitude lower.", "collisions_per_site_and_s_at_10_Pa": [4400.0, 4000.0, 3700.0], "log10_chance_per_collision_if_the_way_in_is_free": {"rev-vdW-DF2": [0.0, 0.0, 0.0], "r²SCAN+rVV10": [0.0, 0.0, 0.0], "optB88-vdW": [0.0, 0.0, 0.0], "RPBE": [-10.5, -10.3, -10.2], "range": [10.5, 10.3, 10.2], "range_without_RPBE": [0.0, 0.0, 0.0]}}}, "in_rev-vdW-DF2": {"apart": {"Ni(iPr-amd)2*": "Ni to 3 Si; N to 1 Si (×2)"}, "along_the_path": {"before": {"eV_against_the_top_on_the_structures_mesh": -0.09, "parting_Ni1–N45_Å": 2.11, "bonded": "Ni to 3 Si; N to 1 Si (×2)"}, "top": {"eV_against_the_top_on_the_structures_mesh": 0.0, "parting_Ni1–N45_Å": 2.63, "bonded": "Ni to 3 Si; N to 1 Si (×2)"}, "after": {"eV_against_the_top_on_the_structures_mesh": -1.07, "parting_Ni1–N45_Å": 4.24, "bonded": "Ni to 3 Si; N to 1 Si (×2); N to 1 Ni"}}, "at_the_top": {"bonds_to_the_slab_Å": {"Ni1–Si(s)": [2.22, 2.27, 2.37], "N18–Si(s)": [1.85], "N34–Si(s)": [1.81]}, "own_bonds_Å": {"C2–C6": 1.51, "Ni1–N7": 2.06, "C6–N7": 1.32, "N7–C8": 1.5, "C8–C10": 1.52, "C8–C14": 1.55, "C6–N18": 1.37, "N18–C19": 1.49, "C19–C21": 1.53, "C19–C25": 1.53, "C29–C33": 1.51, "C33–N34": 1.38, "N34–C35": 1.49, "C35–C37": 1.54, "C35–C41": 1.53, "C33–N45": 1.31, "N45–C46": 1.48, "C46–C48": 1.53, "C46–C52": 1.54}, "bader_charge_e": -1.52, "bader_charges_e": {"Ni1": -0.06, "C2": 0.01, "C6": 0.99, "N7": -1.08, "C8": 0.32, "C10": 0.02, "C14": 0.02, "N18": -1.37, "C19": 0.32, "C21": 0.02, "C25": 0.01, "C29": 0.01, "C33": 1.01, "N34": -1.4, "C35": 0.32, "C37": 0.01, "C41": 0.02, "N45": -1.11, "C46": 0.34, "C48": 0.02, "C52": 0.01}, "work_function_eV": {"the_layer_alone": 4.91, "with_it": 3.53}, "wavenumbers_cm-1": "38i 51 54 62 67 81 86 94 103 112 116 122 129 134 146 157 162 168 170 182 192 195 208 215 222 224 231 235 238 245 258 264 266 285 306 313 323 329 372 387 388 405 410 429 432 436 462 476 502 560 575 576 587 692 695 763 792 804 812 857 867 896 899 901 909 919 926 927 928 944 952 982 983 1005 1010 1023 1025 1082 1091 1098 1100 1110 1116 1123 1127 1143 1152 1157 1164 1261 1265 1272 1283 1290 1309 1328 1337 1339 1340 1343 1348 1349 1354 1360 1364 1365 1368 1387 1404 1411 1413 1421 1422 1423 1427 1428 1429 1433 1435 1438 1441 1447 1448 1452 1454 1457 1459 1463 1468 1495 1527 2745 2885 2897 2904 2930 2931 2932 2932 2934 2936 2950 2956 2964 2969 2987 2992 2995 2996 2998 2999 3004 3004 3006 3012 3014 3019 3021 3034 3037 3045 3050 3052 3095 3137", "to_the_nearest_spectators_Å": ["H47–H(l) 2.07", "H26–H(l) 2.36", "H28–H(l) 2.43"]}}, "notes": ["Ni(iPr-amd)2* is bound differently on the clean face (Ni to 2 Ni and 3 Si; N to 1 Si (×2)), so the two faces' values are of unlike states.", "The clean face's top is no saddle."], "notes_on_the_results": {"doubts": ["The clean face's top moves an atom of the slab by 1.01 Å, so it doesn't simply lie on the face as that was cut."]}, "run_times": ["a search for a fragment's layers with the learned potential PET-MAD (157 atoms): 5,716 s on 16 vCPUs (Intel Xeon).", "anneals by molecular dynamics, and relaxations with a learned potential, and not DFT (124 atoms): 100 s on one shared H100.", "relaxations with a learned potential, and not DFT (124 atoms): 1 s on one shared H100.", "rev-vdW-DF2 relaxation of a slab in our DFT code, 5 runs (124 atoms): 77 to 335 s each on 16 vCPUs (AMD EPYC, Intel Xeon).", "rev-vdW-DF2 single point on a slab in our DFT code, with a search for lower electronic states, 4 runs (124 to 179 atoms): 57 to 963 s each on 16 vCPUs (AMD EPYC, Intel Xeon).", "a search for a fragment's poses with the learned potential PET-MAD (175 atoms): 8,866 s on 16 vCPUs (Intel Xeon).", "a search for a step's saddles with the learned potential PET-MAD, 2 runs (175 to 179 atoms): 4,660 to 5,661 s each on 16 vCPUs (Intel Xeon).", "a search for a fragment's poses among spectators with the learned potential PET-MAD (179 atoms): 3,444 s on 16 vCPUs (AMD EPYC).", "rev-vdW-DF2 search for a saddle and its ends in our DFT code, with the learned potential PET-MAD choosing the steps (179 atoms): 3,239 s on 16 vCPUs (Intel Xeon).", "r²SCAN+rVV10 single point on a slab in our DFT code, with a search for lower electronic states, 2 runs (124 to 179 atoms): 301 to 467 s each on 16 vCPUs (Intel Xeon).", "optB88-vdW single point on a slab in our DFT code, with a search for lower electronic states, 2 runs (124 to 179 atoms): 85 to 147 s each on 16 vCPUs (AMD EPYC, Intel Xeon).", "RPBE single point on a slab in our DFT code, with a search for lower electronic states, 2 runs (124 to 179 atoms): 84 to 105 s each on 16 vCPUs (AMD EPYC, Intel Xeon).", "rev-vdW-DF2 force constants of an adsorbate by finite differences in our DFT code, 10 runs (179 atoms): 1,042 to 3,900 s each on 16 vCPUs (AMD EPYC, Intel Xeon)."]}